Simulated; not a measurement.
{"formula": "Ag2Au4Zn5", "space_group": "C2/m", "property": "Mössbauer parameters", "of": {"nucleus": "197Au"}, "method": {"name": "r²SCAN", "program": "dft", "known_error": "Those of linear gold(I) were 11 to 38% too small, and those of square-planar gold(III) up to 1.9 mm/s off, most of all where the measured one is near zero."}, "notes": ["Spin–orbit coupling is left out, which can move the gradients at and beside Au. In our tests it moved some heavy elements' by next to nothing, and Bi's in Bi₂Se₃ by over half.", "The line was fitted to shifts from −1.47 to +2.45 mm/s, so one outside that range may be further off."], "caution": "Some of these results are doubtful; see the notes after them.", "values": {"sites": {"Au1": {"isomer_shift_mm_per_s": null, "quadrupole_splitting_mm_per_s": 0.65, "Vzz_1e21_V_per_m2": 6.01, "asymmetry": 0.31, "Vzz_axis": "at 77° to its shortest bond (to Zn)"}, "Au2": {"isomer_shift_mm_per_s": null, "quadrupole_splitting_mm_per_s": 1.65, "Vzz_1e21_V_per_m2": 15.0, "asymmetry": 0.44, "Vzz_axis": "along a (towards a neighbouring Zn)"}}}, "structure": {"cell": {"a": 9.388, "b": 5.622, "c": 7.606, "beta": 114.04}, "sites": [["Ag", "4i", 0.409, 0, 0.7124], ["Au", "4i", 0.1168, 0, 0.367], ["Au", "4i", 0.2801, 0, 0.9986], ["Zn", "2a", 0, 0, 0], ["Zn", "8j", 0.1458, 0.2563, 0.6743]], "relaxed_in": "r²SCAN", "starting_structure": "a calculated one from the Alexandria database"}, "ground_state": {"method": "r²SCAN", "program": "dft", "energy_above_hull_meV_per_atom": 64, "magnetic_order": "none"}, "notes_on_the_results": {"notes": ["The parameters are for atoms at rest. Velocities are for the γ ray of 77.3 keV. The splitting has the sign of eQVzz, for the ground level's tabulated quadrupole moment Q of +547 mb (Stone, IAEA, INDC(NDS)-0833, 2021). A site's number counts its element's sites in the structure's order.", "At Au1 the isomer shift comes out as +3.43 mm/s.", "At Au1, a coarser mesh of k-points changes the quadrupole splitting by 0.08 mm/s.", "At Au2 the isomer shift comes out as +2.91 mm/s.", "By Löwdin's projections in the DFT code, Au1's d orbitals hold 9.78 electrons, and dxy + dx²−y² − (dxz + dyz)/2 − dz² is −0.01, with z along the axis of Vzz; Au2's d orbitals hold 9.80 electrons, and dxy + dx²−y² − (dxz + dyz)/2 − dz² is −0.02, with z along the axis of Vzz. These counts move charge from anions to cations, so they compare only between sites with like neighbours, and to about 0.03 electron. A positive imbalance makes Vzz more positive, but uneven p orbitals, which aren't counted, often outweigh it.", "The isomer shift is against a source in Pt, from the density at the nucleus by a straight line that is fitted to the measured shifts of 12 sites. It misses those by nearly a fifth of their range, so the shift isn't given as a value."]}, "run_times": {"this_property": ["r²SCAN single point with electric field gradients (11 atoms, 1,008 k-points): 82 s on 4 vCPUs (Intel Xeon).", "r²SCAN single point with electric field gradients on a coarser k-mesh as a check (11 atoms, 486 k-points): 33 s on 4 vCPUs (Intel Xeon).", "r²SCAN single point (11 atoms, 486 k-points): 26 s on 16 vCPUs (Intel Xeon).", "Together these used 15 vCPU-minutes."]}}